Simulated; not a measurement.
{"formula": "LiGd2OsO6", "space_group": "P2_1/c", "property": "relaxed structure and formation energy", "method": {"name": "r²SCAN", "program": "dft", "known_error": "On oxides and halides in our tests, it missed measured formation enthalpies by 0.07 eV per atom and volumes by 1% on average. Its competing phases and elements may have used any of our builds. Put on one zero, their energies agreed within 0.13 meV per atom in nine of ten, but about one magnetic run in fifty ended in another state."}, "notes": ["A learned potential took the relaxation's first steps, and DFT finished it. No distortion of lower symmetry was looked for, except any that an order of spins or orbitals brings, so the crystal may be unstable against one.", "The values with spin–orbit coupling rest on a further run, with no atom moved and the spins started along c. All the others leave it out.", "The hull is built from a list of measured and predicted phases of these elements, in the same method. Most of those were relaxed by a learned potential and then loosely by DFT, which in a few left the potential's cell as it was.", "In our tests the cohesive energies of 22 transition metals missed by 0.4 eV per atom on average, and a compound carries its elements' errors in proportion.", "A label such as O1 counts that element's sites, in the structure's order.", "The formation energy is relative to bcc Li, ferromagnetic hcp Gd, hcp Os and O₂ molecules.", "Our list of phases has no other structure of this formula, so none was compared.", "A non-collinear magnetic order, of which none was calculated, may be lower.", "Its gap is called direct or indirect in the zone of the magnetic cell, which is twice as large as the crystal's primitive cell and folds its bands.", "With spin–orbit coupling a gap in r²SCAN is usually too narrow, so it needn't be nearer the real one than the gap without.", "The magnetic orders were compared without spin–orbit coupling, which is strong on Os, and can change which is lowest.", "r²SCAN can choose the wrong magnetic order, or give one to a crystal that really has none."], "caution": "Some of these results are doubtful; see the notes after them.", "structure": {"cell": {"a": 5.337, "b": 5.733, "c": 9.244, "beta": 124.49}, "sites": [["Li", "2a", 0, 0, 0], ["Gd", "4e", 0.2293, 0.0759, 0.7486], ["Os", "2d", 0.5, 0, 0.5], ["O", "4e", 0.1461, 0.182, 0.448], ["O", "4e", 0.2658, 0.708, 0.4409], ["O", "4e", 0.366, 0.0381, 0.2553]], "relaxed_in": "r²SCAN", "before_relaxation": {"source": "a guess, made by putting other elements into another crystal's structure, and relaxing or resizing it with learned potentials", "space_group": "P2_1/c", "cell": {"a": 5.332, "b": 5.741, "c": 9.252, "beta": 124.45}, "sites": [["Li", "2a", 0, 0, 0], ["Gd", "4e", 0.2279, 0.0757, 0.7481], ["Os", "2d", 0.5, 0, 0.5], ["O", "4e", 0.145, 0.1837, 0.4476], ["O", "4e", 0.2631, 0.7074, 0.44], ["O", "4e", 0.3662, 0.0388, 0.2544]]}}, "values": {"formation_energy_eV_per_atom": -2.68, "energy_above_hull_meV_per_atom": 0, "cohesive_energy_eV_per_atom": 6.16, "band_gap_eV": 1.37, "gap_is_direct": true, "least_direct_gap_eV": 1.37, "density_g_per_cm3": 8.66, "volume_Å3_per_atom": 11.66, "magnetic_order": "antiferromagnetic", "kind_of_order_is_decided_in_this_method": true, "net_moment_μB_per_formula_unit": 0.0, "formation_energy_with_spin_orbit_eV_per_atom": -2.68, "band_gap_with_spin_orbit_eV": 1.22, "dimensions_of_bonding": 3, "is_polar": false, "nearest_neighbours_Å": {"Os–O": 1.96, "Li–O": 2.05, "Gd–O": 2.28}, "neighbours": {"Li": "6 O (2 at 2.05, 2 at 2.14 and 2 at 2.15 Å) [LiO₆ octahedron, angles 86 to 94°]", "Gd": "8 O at 2.28 to 2.70 Å [1 more O at 3.22 Å]", "Os": "6 O (4 at 1.96 and 2 at 1.97 Å) [OsO₆ octahedron]", "O1": "1 Os at 1.96 Å, 1 Li at 2.14 Å and 3 Gd (1 at 2.32, 1 at 2.54 and 1 at 2.62 Å)", "O2": "1 Os at 1.97 Å, 1 Li at 2.15 Å and 3 Gd (1 at 2.34, 1 at 2.52 and 1 at 2.70 Å)", "O3": "1 Os at 1.96 Å, 1 Li at 2.05 Å and 2 Gd at 2.28 and 2.32 Å"}, "shortest_distances_of_other_pairs_Å": {"Li–Gd": 3.08, "Gd–Os": 3.1, "Gd–Gd": 3.78, "Li–Os": 3.81}, "lowest_mixture_of_other_formulas": [{"formula": "Gd3OsO7", "space_group": "Cmcm", "share_of_atoms": 0.733, "formation_energy_eV_per_atom": -2.974, "structure_is_from": "the Materials Project"}, {"formula": "Li3OsO4", "space_group": "P-1", "share_of_atoms": 0.267, "formation_energy_eV_per_atom": -1.806, "structure_is_from": "our own calculations"}], "energy_above_that_mixture_meV_per_atom": -17}, "notes_on_the_results": {"notes": ["Through its 6 O, Li shares faces with 2 Gd, edges with 4 Gd, and corners with 2 Gd and 6 Os. Through its 8 O, Gd shares faces with 1 Li and 1 Os, edges with 2 Li, 4 Gd and 2 Os, and corners with 1 Li, 6 Gd and 1 Os. Through its 6 O, Os shares faces with 2 Gd, edges with 4 Gd, and corners with 6 Li and 2 Gd.", "The relaxed crystal is itself among the listed phases, one built by analogy with a form of LiSm₂OsO₆.", "In rougher runs, whose k-points may differ, another magnetic order lies only 2.3 meV per Gd or Os atom above the one that is given, and has a gap in r²SCAN that is about 0.3 eV narrower.", "Its band edges weren't searched for again with spin–orbit coupling, so its gap with that may be too wide.", "Without a U, the gap in r²SCAN of a compound with moments on an open d shell can be several times too narrow."]}, "run_times": {"relaxation_and_ground_state": ["The learned potential PET-OMat, first guess at the structure, which DFT may not use (20 atoms): 7 s on 4 vCPUs (AMD EPYC).", "r²SCAN single point (20 atoms, 48 k-points, spin-polarised): 28 s on 4 vCPUs (Intel Xeon).", "r²SCAN single point, 30 runs (spin-polarised): from 8 s (20 atoms, 90 k-points, light settings) to 64 s (40 atoms, 96 k-points) on 16 vCPUs, summing to 14 min.", "r²SCAN relaxation, 3 runs (spin-polarised, 5 steps): from 29 s (20 atoms, 48 k-points) to 48 s (40 atoms, 3×3×3 k-mesh) on 16 vCPUs (Intel Xeon), summing to 1.9 min.", "r²SCAN single point with band energies, 4 runs (40 atoms, spin-polarised): from 15 s (16 k-points, bands at 13 k-points) to 3.1 min (96 k-points, bands at 67 k-points) on 16 vCPUs, summing to 6.7 min.", "r²SCAN+SOC single point with band energies (40 atoms, 16 k-points, bands at 13 k-points): 2.1 min on 16 vCPUs (Intel Xeon).", "Together these used 6.5 vCPU-hours."]}}